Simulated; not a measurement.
{"formula": "YVGe", "space_group": "P4/nmm", "property": "electric field gradients and quadrupole couplings", "method": {"name": "r²SCAN", "program": "dft", "known_error": "In our tests on 74 crystals, none a known magnet or with a U, 83 quadrupole couplings lay typically 10% from the measured ones, but small ones can be far off, and in four salts with nearly degenerate d orbitals Fe's Mössbauer splittings were mostly 1.6 to 3 times too large."}, "notes": ["The gradients are for atoms at rest. Vzz is the tensor's principal value of largest size. A coupling is the size of eQVzz/h, for the isotope's tabulated quadrupole moment Q (Stone, IAEA, INDC(NDS)-0833, 2021).", "The gradients are those of the magnetic state, whose order, uneven filling of the orbitals or slight distortion can give a site a gradient or an asymmetry that the structure's symmetry forbids. Where it makes a site's atoms differ, the largest is given. An NQR line leaves out the hyperfine field of that order, which would split it.", "The remaining notes are on the crystal's structure and ground state.", "r²SCAN can give a metal moments that are too large, or that the real one lacks, and can choose the wrong order."], "caution": "Some of these results are doubtful; see the notes after them.", "structure": {"origin_choice": 2, "cell": {"a": 3.885, "c": 7.727}, "sites": [["Y", "2c", 0.25, 0.25, 0.3476], ["V", "2a", 0.75, 0.25, 0], ["Ge", "2c", 0.25, 0.25, 0.7765]], "relaxed_in": "r²SCAN", "starting_structure": "a calculated one from the Alexandria database"}, "values": {"sites": {"Y": {"Vzz_1e21_V_per_m2": -1.96, "asymmetry": 0.0}, "V": {"Vzz_1e21_V_per_m2": 0.85, "asymmetry": 0.0, "Vzz_axis": "along c", "isotope": "51V", "quadrupole_coupling_size_MHz": 1.07, "highest_NQR_line_MHz": 0.23}, "Ge": {"Vzz_1e21_V_per_m2": 1.61, "asymmetry": 0.0, "isotope": "73Ge", "quadrupole_coupling_size_MHz": 7.65, "highest_NQR_line_MHz": 1.27}}}, "ground_state": {"method": "r²SCAN", "program": "dft", "energy_above_hull_meV_per_atom": 69, "magnetic_order": "ferromagnetic"}, "notes_on_the_results": {"notes": ["By Löwdin's projections, V's d orbitals hold 3.93 electrons, and dxy + dx²−y² − (dxz + dyz)/2 − dz² is +0.08, with z along the axis of Vzz. These counts move charge from anions to cations, so they compare only between sites with like neighbours, and to about 0.03 electron. A positive imbalance makes Vzz more positive, but uneven p orbitals, which aren't counted, often outweigh it.", "At Y and Ge, a coarser mesh of k-points may change the gradient by up to a quarter, or by 0.04 × 10²¹ V/m² where it is small."]}, "run_times": {"this_property": ["r²SCAN single point with electric field gradients, 2 runs (6 atoms, spin-polarised): 25 s (1,536 k-points) and 36 s (3,388 k-points) on 16 vCPUs (AMD EPYC).", "r²SCAN single point (6 atoms, 784 k-points, spin-polarised): 51 s on 4 vCPUs (AMD EPYC).", "Together these used 20 vCPU-minutes."]}}